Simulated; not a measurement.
{"formula": "La2Si3O9", "space_group": "P6_3/m", "property": "spin–orbit splittings at the band edges", "method": {"name": "r²SCAN with spin–orbit coupling", "program": "dft", "known_error": "In our tests on 11 semiconductors with no atom heavier than tellurium, r²SCAN's split-off energies were typically 5% under the measured ones (in Carrier and Wei, arXiv:cond-mat/0403409), while its gaps are usually too narrow, and its spin splittings have had only one test against measurement (Sakano et al., arXiv:1205.3005)."}, "notes": ["The bands, and so the gap, were made self-consistent with spin–orbit coupling, with no atom moved.", "The crystal has an inversion, which with time reversal keeps every level twofold, so no band's spins are split.", "The remaining notes are on the crystal's structure and ground state.", "The gap in r²SCAN is typically 20 to 30% too narrow, by our tests."], "caution": "The crystal's structure or ground state is in some doubt; see the notes after the results.", "structure": {"cell": {"a": 6.786, "c": 10.162}, "sites": [["La", "4f", "1/3", "2/3", 0.0271], ["Si", "6h", 0.2738, 0.0398, 0.25], ["O", "6h", 0.0337, 0.7938, 0.25], ["O", "12i", 0.0418, 0.6362, 0.6175]], "relaxed_in": "r²SCAN", "starting_structure": "a calculated one from the Materials Project"}, "values": {"r²SCAN_gap_without_the_coupling_eV": 4.9, "r²SCAN_gap_with_the_coupling_eV": 4.91, "valence_top_at": "K", "conduction_bottom_at": "Γ", "valence_spin_splitting_meV": 0, "valence_spin_splitting_coefficient_α_eV_Å": 0, "conduction_spin_splitting_meV": 0, "conduction_spin_splitting_coefficient_α_eV_Å": 0}, "ground_state": {"method": "r²SCAN", "program": "dft", "energy_above_hull_meV_per_atom": 43, "magnetic_order": "none"}, "notes_on_the_results": {"notes": ["Without the coupling, neither edge is a threefold level that lies clear of the other bands, so no split-off energy is given.", "The remaining notes are on the crystal's structure and ground state.", "Learned potentials relaxed some other structures of this formula and put them higher, and DFT didn't calculate them, so one may still be lower."]}, "run_times": {"this_property": ["r²SCAN+SOC single point with band energies (28 atoms, 48 k-points, with a search for the band edges): 5.3 min on 16 vCPUs (AMD EPYC)."]}}